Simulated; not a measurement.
{"defect": "a vacancy of C", "passivant": "3 H", "place": "3.8 Å into the 4H-SiC from interface 1, the Si face, (0001), of 4H-SiC under nitrided SiO₂", "stack": "nitrided SiO₂ on the polar faces of 4H-SiC", "series": ["H at one C vacancy (at C131, a vacancy of C) in a stack of nitrided SiO₂ on the polar faces of 4H-SiC, by the number of passivating atoms"], "model": "The clean cell has 283 atoms and is 11.1 × 11.1 Å in the plane. It repeats 15 Å of 4H-SiC and 12 Å of amorphous SiO₂, with no vacuum. In the plane the 4H-SiC has r²SCAN's lattice constant (a = 3.078 Å). The film is one small, fully bonded network of about 2.3 g/cm³, which stands in for the glass. It has five N atoms near interface 1, but its band edges and permittivity are taken as the pure oxide's. Interface 1 has six Si–O and five Si–N bonds to the film, with one C adatom on three Si. Interface 2 has three C–Si and three C–O bonds to the film, with eight threefold N atoms in place of C. The cell is one of 48 networks that were annealed by switching bonds under a model of springs, with three H atoms on chosen sorts of site. The learned potential PET-MAD relaxed the lowest, and r²SCAN chose among eight for a low energy, a clean gap, a small field in the channel and a usual density. The cell was aged until 47 anneals and pushes with PET-MAD proposed nothing that r²SCAN put 0.01 eV lower. r²SCAN then relaxed its atoms and its period. A real interface has many local structures, and this is only one.", "method": "Plane-wave PAW DFT in our DFT code, with waves that fade out about a cutoff of 510 eV and end at 561, the one k-point (¼, ¼, ¼) and 0.01 eV of Gaussian smearing. The meta-GGA r²SCAN and the screened hybrid HSE06 each relaxed all the atoms, at a fixed lattice. The learned potential PET-MAD, which knows no charge, relaxed 78 starts of the bare defect and 60 with the passivant, and proposed their forms. Rough neutral single points, and then the relaxed states' orbitals, suggested which charges could be stable with the Fermi level between about -0.2 and 3.4 eV on HSE06's scale below. No charge past ±4 was tried, nor past ±2 in a cell that differs from the clean one only by an O atom or an added H. r²SCAN relaxed the likeliest forms, and any that were built by rule, with the charge +4, +3, +2, +1, 0, −1, −2, −3 or −4 when bare and +3, +2, +1, 0 or −1 with the passivant. In each charge that the bare defect or the passivated one held, it also relaxed any new form among the lowest two that another learned potential found from those forms and 32 or more distortions. For the bare and the passivated defect that search had two rounds, whose starts and forms are counted together, repeats included. The second had more and other distortions, and handed up to twice as many forms to r²SCAN. HSE06 relaxed the lowest of them, and further starts. Each charge's lowest state was then solved again with a free spin and a search for lower electronic states. A charge counts only if it stays at the defect, and its periodic images are removed by this study's own solution of Komsa and Pasquarello's model for layered dielectrics. The single points are only of the charges that HSE06 holds. So small a cell can't show a shallow level. A layer's band edges are calculated apart, in the same functional on a k-mesh, and lined up by the potential at its inner atoms. They are the bulk material's, and lack a thin layer's confinement, though a monolayer's are those of the lone sheet. A crystal's have r²SCAN's shift from spin–orbit coupling, which nothing else has, and a glass's lie in the tails of its bands. No energy has vibrations or temperature.", "known_errors": "Against 10 measured activation energies of H₂'s reaction with dangling bonds and of the H's loss, with zero-point terms, HSE06 was 0.35 eV off on average (16% of their size). That missed our marks, but beat predicting no change between like cases. The others' mean misses were: HISS 0.36 eV (17%), r²SCAN 0.39 eV (18%). At the Si and Ge of a channel, its barriers counted from H₂ in the gas were on average 0.33 eV too low (21%), and its energies to free an H atom 0.48 eV too high (18%). Some of the measured barriers count from H₂ dissolved in the oxide, which could move that first error by 0.1 eV (6%) either way. Those are all in Si, SiGe, SiC or SiO₂, and no other material's, passivant's or step's energy was checked. r²SCAN's anharmonic X–H stretches were on average 2.6% from 12 measured ones, some of them on free surfaces. That failed our check, as it did no better between like cases than predicting no change. Against 10 measured levels of dangling bonds at Si and SiC under SiO₂, HSE06 was 0.58 eV off on average (28% of the gap). That failed our check, as it did no better between like cases than predicting no change. On Si its +1/0 levels were on average 0.31 eV too low (28%), and its 0/−1 levels 0.13 eV too high (12%). On SiC those of a C adatom over a second-layer C, which may not be the measured centre, were 2.01 eV too high (62%). On the hollow site, which was tried afterwards, its +1/0 level was 0.43 eV too low (13%), and its 0/−1 level 0.92 eV too high (28%). Against 46 measured levels of main-group defects in bulk crystals, placed in the middle of such stacks' channels, HSE06 gave a value for 43, and was 0.13 eV off on average (7% of the gap). That missed our marks, but beat predicting no change between like cases. Against 24 measured levels of transition metals placed likewise, HSE06 was 0.18 eV off on average (13% of the gap). That passed our check. Against 9 measured levels in insulators, which are less surely assigned, HSE06 gave a value for 7, and was 0.54 eV off on average (8% of the insulator's calculated gap), mostly too low. That missed our marks, but beat predicting no change between like cases. Against 36 measured valence offsets at insulators, HSE06 was 0.73 eV off on average (36% of their size), mostly too low. That missed our marks, but beat predicting no change between like cases. HSE06's isotropic hyperfine couplings were a median of 22% from 9 measured ones. That missed our marks, but beat predicting no change between like cases. A 4×4 k-mesh moved r²SCAN's formation energies of seven defects by up to 0.03 eV (about 1%) in a stack on Si that is 12 Å wide, and a Si vacancy's by 0.18 eV (about 5%) in one of 11 Å. The search for forms had one round unless the method says two, and it can miss a lower one, above all in a glass. After one round, a harder search put some charge over 0.1 eV lower in r²SCAN in 18 of 70 random defects, by 0.55 eV on average (19% of those formation energies) and up to 1.3. After two, a third round did so in 8 of 50 others, by 0.47 eV on average (23% of those formation energies) and up to 1.0. A state with fewer than two unpaired electrons had our DFT code's light search for lower electronic states, and its standard one lowered none of 180 such states. In 139 defects, VASP's r²SCAN levels on the same structures differed by 0.02 eV on average (0.8% of the first layer's HSE06 gap). In 73 cases drawn at random, a wider search from another seed found a passivated form over 0.1 eV lower in r²SCAN for 21, by up to 3.44 eV (74% of its binding energy). In 69 cases, VASP's r²SCAN binding energy on the same structures differed by 0.03 eV on average (0.5%).", "notes": ["The lone interstitial: In HSE06's charge +1 it brings the new bonds Si106–H284 and C121–H284. In HSE06's charge −1 it brings the new bonds Si76–H284, Si81–H284, Si87–H284 and Si116–H284.", "Bare: In charge −1 the atoms ended in different forms in HSE06 and r²SCAN, so part of their difference is one of structure.", "With the passivant: At a level outside the gap of 4H-SiC, one of the two charges would in time give its carrier to those bands. It stays at the defect here, since this thin cell's gap is wider or its own atoms hold it.", "The interstitial H that some binding energies count from isn't at the named place in every charge. In HSE06 its charge −1 lies 7.1 Å into the 4H-SiC."], "conventions": "Edges, levels and orbitals count from each functional's own valence edge of 4H-SiC, where that layer comes nearest to the bare defect, though a lone interstitial inside that layer counts from the edge at its own place. A built-in field makes that edge vary with depth, which moves any energy that changes the charge. A binding energy is what it takes to remove the passivant, and a reaction energy is negative where passivation gives energy off. An energy at an edge or at mid-gap has the Fermi level there in 4H-SiC, and each defect in its lowest held charge. Atoms keep their numbers in the clean stack, added ones follow those, and z runs across the layers. Each near atom is at its periodic image nearest the defect, so a bond may cross the cell's edge. An IAO charge is an atom's charge in our DFT code's intrinsic atomic orbitals.", "band_edges_eV": {"HSE06": {"4H-SiC": {"valence": 0.0, "conduction": 3.13}, "amorphous SiO₂": {"valence": -2.51, "conduction": 4.96}}, "HISS": {"4H-SiC": {"valence": 0.0, "conduction": 3.67}, "amorphous SiO₂": {"valence": -2.9, "conduction": 5.65}}, "TASK": {"4H-SiC": {"valence": 0.0, "conduction": 2.96}, "amorphous SiO₂": {"valence": -2.34, "conduction": 6.16}}, "r²SCAN": {"4H-SiC": {"valence": 0.0, "conduction": 2.6}, "amorphous SiO₂": {"valence": -2.08, "conduction": 4.28}}, "G₀W₀ from HSE06, in the bulk crystal, on HSE06's scale, with no like correction to the defect's levels": {"known_error": "G₀W₀'s edges aren't shown to be better than the hybrids'. It has no vertex terms or vibrations, its gap of Si is 1.41 eV, or 26% over the 1.12 measured at room temperature, and a start from r²SCAN made seven crystals' gaps 6 to 15% narrower.", "4H-SiC": {"valence": -0.68, "conduction": 3.01}}}, "binding_energy_eV": {"against 3 free H atoms": {"with both in charge +2": {"HSE06": 5.06, "HISS": 5.09, "r²SCAN": 5.3}, "with both in charge +1": {"HSE06": 7.4, "HISS": 7.67, "r²SCAN": 7.6}, "with both in charge 0": {"HSE06": 6.94, "HISS": 7.21, "r²SCAN": 7.26}, "with both in charge −1": {"HSE06": 7.07, "HISS": 7.29, "r²SCAN": 7.25}, "at the valence edge": {"HSE06": 6.17, "HISS": 6.52, "r²SCAN": 6.57}, "at mid-gap": {"HSE06": 7.4, "HISS": 7.67, "r²SCAN": 7.6}, "at the conduction edge": {"HSE06": 6.43, "HISS": 6.47, "r²SCAN": 6.71}}, "against 3 separate atoms of interstitial H, as found at one place 4.9 Å into the 4H-SiC": {"at the valence edge, where HSE06 gives that the charge +1": {"HSE06": 1.21, "r²SCAN": 2.61}, "at mid-gap, where HSE06 gives that the charge +1": {"HSE06": 7.14, "r²SCAN": 7.54}, "at the conduction edge, where HSE06 gives that the charge −1": {"HSE06": 2.75, "r²SCAN": 3.25}}}, "reaction_energy_at_mid-gap_eV": {"exchanging atoms with H₂ molecules": {"HSE06": -0.61, "HISS": -0.88, "r²SCAN": -0.6}}, "effect on the gap of 4H-SiC": {"bare, it has a deep level in the gap; with the passivant, it has a deep level in the gap": ["HSE06", "HISS", "TASK", "r²SCAN"]}, "lowest_held_charges_as_the_Fermi_level_rises_through_that_gap": {"bare": {"HSE06": ["+2", "+1", "0", "−2"], "HISS": ["+2", "+1", "0", "−2"], "TASK": ["+2", "+1", "0", "−2"], "r²SCAN": ["+2", "+1", "0", "−2"]}, "passivated": {"HSE06": ["+3", "+1", "0", "−1"], "HISS": ["+3", "+1", "0", "−1"], "TASK": ["+1", "0", "−1"], "r²SCAN": ["+1", "0", "−1"]}}, "charge_transition_levels_eV": {"bare": {"+2/+1": {"HSE06": 1.45, "HISS": 1.8, "TASK": 1.17, "r²SCAN": 1.03}, "+1/0": {"HSE06": 1.58, "HISS": 1.95, "TASK": 1.33, "r²SCAN": 1.31}, "0/−1, which are never the lowest together in HSE06": {"HSE06": 2.67, "HISS": 3.11, "TASK": 2.35, "r²SCAN": 2.15}, "0/−2": {"HSE06": 2.58, "HISS": 2.98, "TASK": 2.18, "r²SCAN": 2.11}, "−1/−2, which are never the lowest together in HSE06": {"HSE06": 2.49, "HISS": 2.85, "TASK": 2.02, "r²SCAN": 2.06}}, "passivated": {"+3/+2, which are never the lowest together in HSE06": {"HSE06": 1.11, "HISS": 1.43, "TASK": 0.86, "r²SCAN": 0.69}, "+3/+1": {"HSE06": 0.11, "HISS": 0.32, "TASK": -0.29, "r²SCAN": -0.29}, "+2/+1, which are never the lowest together in HSE06": {"HSE06": -0.89, "HISS": -0.78, "TASK": -1.44, "r²SCAN": -1.27}, "+1/0": {"HSE06": 2.05, "HISS": 2.41, "TASK": 1.89, "r²SCAN": 1.65}, "0/−1": {"HSE06": 2.54, "HISS": 3.03, "TASK": 2.28, "r²SCAN": 2.16}}}, "agreement_of_the_functionals": {"spread_of_the_binding_energy_at_mid-gap": "0.27 eV, or 4% of HSE06's binding energy", "all_give_the_reaction_with_the_elements_one_sign": true}, "bare_at_mid-gap_in_HSE06": [{"charge": "+1", "net_spin_moment_mu_B": 1, "atoms": [{"atom": "Si147", "bonds_angstrom": {"C132": 1.862, "C125": 1.866, "C162": 1.894}, "bond_angles_degrees": [108.8, 110.0, 112.2], "iao_charge": 0.86, "iao_charge_in_the_clean_stack": 1.06}, {"atom": "Si136", "bonds_angstrom": {"C121": 1.87, "C122": 1.908, "C151": 1.937}, "bond_angles_degrees": [106.7, 114.6, 115.3], "iao_charge": 0.8, "iao_charge_in_the_clean_stack": 1.05}, {"atom": "Si141", "bonds_angstrom": {"C156": 1.841, "C124": 1.849, "C128": 1.894}, "bond_angles_degrees": [110.4, 111.2, 113.5], "iao_charge": 0.86, "iao_charge_in_the_clean_stack": 1.06}, {"atom": "Si116", "bonds_angstrom": {"C102": 1.853, "C91": 1.879, "C96": 1.88}, "bond_angles_degrees": [108.1, 112.5, 113.0], "iao_charge": 0.76, "iao_charge_in_the_clean_stack": 1.05}], "distances_across_the_defect_angstrom": {"Si147–Si116": 3.05, "Si136–Si141": 3.11, "Si147–Si136": 3.14, "Si147–Si141": 3.19, "Si141–Si116": 3.31, "Si136–Si116": 3.31}, "largest_move_of_a_host_atom_angstrom": {"within 5 Å": 0.13, "beyond": 0.06}, "hirshfeld_spins": {"Si116": 0.23, "Si136": 0.15, "Si141": 0.12, "Si147": 0.05}, "hyperfine_couplings_MHz": [{"atom": "Si116", "isotope": "Si-29", "isotropic": -225.1, "principal_values": [-294.5, -191.1, -189.6]}, {"atom": "Si136", "isotope": "Si-29", "isotropic": -127.4, "principal_values": [-165.9, -109.3, -107.0]}, {"atom": "Si141", "isotope": "Si-29", "isotropic": -73.3, "principal_values": [-101.2, -60.1, -58.6]}, {"atom": "Si147", "isotope": "Si-29", "isotropic": -26.3, "principal_values": [-32.8, -24.2, -21.8]}], "localised_orbitals": [{"eV": 0.99, "spin": "up", "filling": 1.0, "share_on_the_near_atoms": 0.77, "largest_shares": {"Si116": 0.2, "Si136": 0.14, "Si141": 0.11, "Si147": 0.06}}, {"eV": 2.15, "spin": "down", "filling": 0.0, "share_on_the_near_atoms": 0.72, "largest_shares": {"Si116": 0.17, "Si136": 0.12, "Si141": 0.12, "Si147": 0.08}}, {"eV": 2.35, "spin": "up", "filling": 0.0, "share_on_the_near_atoms": 0.72, "largest_shares": {"Si141": 0.17, "Si147": 0.14, "Si136": 0.11, "Si116": 0.06}}, {"eV": 2.51, "spin": "down", "filling": 0.0, "share_on_the_near_atoms": 0.69, "largest_shares": {"Si141": 0.15, "Si147": 0.14, "Si136": 0.1, "Si116": 0.07}}], "included_correction_for_periodic_images_eV": 0.08}], "passivated_in_HSE06": [{"charge": "+3", "net_spin_moment_mu_B": 0, "atoms": [{"atom": "H284", "bonds_angstrom": {"C122": 1.108}, "iao_charge": 0.21}, {"atom": "H285", "bonds_angstrom": {"Si136": 1.598}, "iao_charge": -0.19}, {"atom": "H286", "bonds_angstrom": {"Si116": 1.654, "Si147": 1.816}, "bond_angles_degrees": [146.2], "iao_charge": -0.2}, {"atom": "Si147", "bonds_angstrom": {"H286": 1.816, "C132": 1.819, "C125": 1.833, "C162": 1.857}, "bond_angles_degrees": [93.7, 94.1, 113.6, 114.6, 117.5, 120.6], "iao_charge": 1.06, "iao_charge_in_the_clean_stack": 1.06}, {"atom": "Si136", "bonds_angstrom": {"H285": 1.598, "C121": 1.839, "C151": 1.874, "C122": 1.931}, "bond_angles_degrees": [95.7, 97.3, 107.3, 112.9, 116.0, 124.9], "iao_charge": 1.02, "iao_charge_in_the_clean_stack": 1.05}, {"atom": "Si141", "bonds_angstrom": {"C156": 1.81, "C124": 1.813, "C128": 1.856}, "bond_angles_degrees": [114.2, 115.3, 118.3], "iao_charge": 1.08, "iao_charge_in_the_clean_stack": 1.06}, {"atom": "Si116", "bonds_angstrom": {"H286": 1.654, "C102": 1.823, "C96": 1.843, "C91": 1.868}, "bond_angles_degrees": [89.0, 110.5, 110.9, 111.7, 115.7, 117.0], "iao_charge": 1.0, "iao_charge_in_the_clean_stack": 1.05}], "distances_across_the_defect_angstrom": {"Si147–Si116": 3.32, "Si136–Si141": 3.32, "Si147–Si136": 3.49, "Si147–Si141": 3.53, "Si141–Si116": 3.59, "Si136–Si116": 3.66}, "new_bonds_angstrom": {"Si116–H286": 1.65, "C122–H284": 1.11, "Si136–H285": 1.6, "Si147–H286": 1.82}, "largest_move_of_a_host_atom_angstrom": {"within 5 Å": 0.36, "beyond": 0.09}, "localised_orbitals": [{"eV": 1.36, "spin": "both", "filling": 0.0, "share_on_the_near_atoms": 0.68, "largest_shares": {"Si147": 0.17, "H286": 0.12, "Si116": 0.09, "H285": 0.05}}, {"eV": 1.49, "spin": "both", "filling": 0.0, "share_on_the_near_atoms": 0.67, "largest_shares": {"Si141": 0.18, "H285": 0.13, "Si136": 0.09, "C128": 0.05}}], "included_correction_for_periodic_images_eV": 0.64}, {"charge": "+2", "net_spin_moment_mu_B": 1, "atoms": [{"atom": "H284", "bonds_angstrom": {"C122": 1.111}, "iao_charge": 0.22}, {"atom": "H285", "bonds_angstrom": {"Si141": 1.632, "Si136": 1.692}, "bond_angles_degrees": [153.3], "iao_charge": -0.17}, {"atom": "H286", "bonds_angstrom": {"Si116": 1.547}, "iao_charge": -0.17}, {"atom": "Si147", "bonds_angstrom": {"C125": 1.853, "C162": 1.872, "C132": 1.874}, "bond_angles_degrees": [110.6, 112.1, 117.0], "iao_charge": 0.84, "iao_charge_in_the_clean_stack": 1.06}, {"atom": "Si136", "bonds_angstrom": {"H285": 1.692, "C121": 1.867, "C151": 1.878, "C122": 1.926}, "bond_angles_degrees": [93.1, 97.8, 105.3, 117.7, 119.5, 121.5], "iao_charge": 1.0, "iao_charge_in_the_clean_stack": 1.05}, {"atom": "Si141", "bonds_angstrom": {"H285": 1.632, "C124": 1.828, "C156": 1.836, "C128": 1.875}, "bond_angles_degrees": [90.9, 97.7, 112.7, 112.9, 118.1, 122.6], "iao_charge": 1.01, "iao_charge_in_the_clean_stack": 1.06}, {"atom": "Si116", "bonds_angstrom": {"H286": 1.547, "C102": 1.847, "C96": 1.856, "C91": 1.88}, "bond_angles_degrees": [92.6, 109.6, 111.1, 112.5, 113.8, 115.8], "iao_charge": 0.89, "iao_charge_in_the_clean_stack": 1.05}], "distances_across_the_defect_angstrom": {"Si136–Si141": 3.23, "Si147–Si136": 3.26, "Si147–Si116": 3.34, "Si147–Si141": 3.46, "Si141–Si116": 3.52, "Si136–Si116": 3.56}, "new_bonds_angstrom": {"Si116–H286": 1.55, "C122–H284": 1.11, "Si136–H285": 1.69, "Si141–H285": 1.63}, "largest_move_of_a_host_atom_angstrom": {"within 5 Å": 0.29, "beyond": 0.09}, "hirshfeld_spins": {"Si147": 0.25, "Si136": 0.1, "Si116": 0.07, "Si141": 0.07}, "hyperfine_couplings_MHz": [{"atom": "Si147", "isotope": "Si-29", "isotropic": -235.3, "principal_values": [-316.2, -196.2, -193.7]}, {"atom": "Si116", "isotope": "Si-29", "isotropic": -74.2, "principal_values": [-101.1, -61.0, -60.6]}, {"atom": "Si141", "isotope": "Si-29", "isotropic": -57.6, "principal_values": [-77.6, -48.0, -47.2]}, {"atom": "Si136", "isotope": "Si-29", "isotropic": -53.5, "principal_values": [-72.5, -44.6, -43.3]}], "localised_orbitals": [{"eV": 0.62, "spin": "up", "filling": 1.0, "share_on_the_near_atoms": 0.72, "largest_shares": {"Si147": 0.18, "H286": 0.1, "H285": 0.08, "Si136": 0.06}}, {"eV": 1.83, "spin": "down", "filling": 0.0, "share_on_the_near_atoms": 0.69, "largest_shares": {"Si136": 0.12, "H285": 0.1, "Si147": 0.1, "Si141": 0.07}}, {"eV": 1.84, "spin": "up", "filling": 0.0, "share_on_the_near_atoms": 0.7, "largest_shares": {"Si136": 0.12, "H285": 0.12, "Si141": 0.1, "Si147": 0.09}}, {"eV": 2.17, "spin": "down", "filling": 0.0, "share_on_the_near_atoms": 0.66, "largest_shares": {"Si147": 0.14, "H285": 0.09, "H286": 0.08, "Si141": 0.07}}], "included_correction_for_periodic_images_eV": 0.3}, {"charge": "+1", "net_spin_moment_mu_B": 0, "atoms": [{"atom": "H284", "bonds_angstrom": {"Si147": 1.569, "Si136": 1.692}, "bond_angles_degrees": [169.0], "iao_charge": -0.19}, {"atom": "H285", "bonds_angstrom": {"Si141": 1.513}, "iao_charge": -0.19}, {"atom": "H286", "bonds_angstrom": {"Si116": 1.464}, "iao_charge": -0.18}, {"atom": "Si147", "bonds_angstrom": {"H284": 1.569, "C125": 1.837, "C162": 1.862, "C132": 1.872}, "bond_angles_degrees": [90.0, 91.7, 110.7, 112.4, 119.7, 131.3], "iao_charge": 1.03, "iao_charge_in_the_clean_stack": 1.06}, {"atom": "Si136", "bonds_angstrom": {"H284": 1.692, "C122": 1.876, "C121": 1.883, "C151": 1.923}, "bond_angles_degrees": [85.3, 93.2, 107.4, 115.7, 120.3, 133.0], "iao_charge": 1.06, "iao_charge_in_the_clean_stack": 1.05}, {"atom": "Si141", "bonds_angstrom": {"H285": 1.513, "C124": 1.837, "C156": 1.848, "C128": 1.881}, "bond_angles_degrees": [93.8, 93.9, 112.1, 112.7, 118.2, 124.6], "iao_charge": 0.98, "iao_charge_in_the_clean_stack": 1.06}, {"atom": "Si116", "bonds_angstrom": {"H286": 1.464, "C102": 1.855, "C96": 1.856, "C91": 1.866}, "bond_angles_degrees": [98.4, 101.9, 111.8, 112.9, 114.0, 116.6], "iao_charge": 0.93, "iao_charge_in_the_clean_stack": 1.05}], "distances_across_the_defect_angstrom": {"Si147–Si136": 3.25, "Si136–Si141": 3.33, "Si147–Si116": 3.43, "Si141–Si116": 3.51, "Si136–Si116": 3.52, "Si147–Si141": 3.52}, "new_bonds_angstrom": {"Si116–H286": 1.46, "Si136–H284": 1.69, "Si141–H285": 1.51, "Si147–H284": 1.57}, "largest_move_of_a_host_atom_angstrom": {"within 5 Å": 0.26, "beyond": 0.06}, "localised_orbitals": [{"eV": 2.33, "spin": "both", "filling": 0.0, "share_on_the_near_atoms": 0.73, "largest_shares": {"Si136": 0.11, "Si147": 0.11, "H284": 0.08, "H285": 0.07}}], "included_correction_for_periodic_images_eV": 0.08, "near_atoms_angstrom": {"H286": [0.21, -0.18, -0.83], "H284": [0.22, 0.84, 0.5], "H285": [-0.82, -0.44, 0.45], "Si147": [1.77, 0.6, 0.58], "Si136": [-1.4, 1.31, 0.66], "Si141": [-0.67, -1.94, 0.62], "Si116": [-0.02, -0.06, -2.27], "C132": [2.85, -0.75, -0.14], "C162": [1.65, 0.44, 2.43], "C122": [-0.88, 2.87, -0.24], "C128": [0.73, -2.96, -0.12], "C121": [-2.99, 0.7, -0.14], "C125": [2.11, 2.24, -0.17], "C156": [-0.56, -1.85, 2.46], "C151": [-1.35, 1.23, 2.58], "C91": [-1.33, 1.18, -2.74], "C124": [-2.3, -2.32, -0.13], "C102": [1.69, 0.48, -2.77], "C96": [-0.51, -1.79, -2.73], "Si174": [1.17, -1.31, 2.97], "Si167": [0.42, 1.71, 3.06], "Si146": [2.45, -2.5, 0.51], "Si139": [0.78, 3.44, 0.48]}}, {"charge": "0", "net_spin_moment_mu_B": 1, "atoms": [{"atom": "H284", "bonds_angstrom": {"Si136": 1.536, "Si147": 1.713}, "bond_angles_degrees": [170.2], "iao_charge": -0.16}, {"atom": "H285", "bonds_angstrom": {"Si141": 1.542, "Si147": 1.738}, "bond_angles_degrees": [164.7], "iao_charge": -0.16}, {"atom": "H286", "bonds_angstrom": {"Si116": 1.467}, "iao_charge": -0.15}, {"atom": "Si147", "bonds_angstrom": {"H284": 1.713, "H285": 1.738, "C162": 1.884, "C132": 1.886, "C125": 1.888}, "iao_charge": 0.89, "iao_charge_in_the_clean_stack": 1.06}, {"atom": "Si136", "bonds_angstrom": {"H284": 1.536, "C122": 1.887, "C121": 1.894, "C151": 1.969}, "bond_angles_degrees": [90.4, 92.7, 107.0, 114.5, 119.8, 131.5], "iao_charge": 0.88, "iao_charge_in_the_clean_stack": 1.05}, {"atom": "Si141", "bonds_angstrom": {"H285": 1.542, "C156": 1.865, "C124": 1.878, "C128": 1.881}, "bond_angles_degrees": [89.6, 96.9, 111.1, 111.9, 115.4, 130.4], "iao_charge": 0.88, "iao_charge_in_the_clean_stack": 1.06}, {"atom": "Si116", "bonds_angstrom": {"H286": 1.467, "C91": 1.862, "C96": 1.867, "C102": 1.876}, "bond_angles_degrees": [97.7, 102.1, 111.9, 112.8, 114.1, 117.3], "iao_charge": 0.89, "iao_charge_in_the_clean_stack": 1.05}], "distances_across_the_defect_angstrom": {"Si147–Si136": 3.24, "Si147–Si141": 3.25, "Si147–Si116": 3.36, "Si136–Si141": 3.36, "Si141–Si116": 3.42, "Si136–Si116": 3.43}, "new_bonds_angstrom": {"Si116–H286": 1.47, "Si136–H284": 1.54, "Si141–H285": 1.54, "Si147–H284": 1.71, "Si147–H285": 1.74}, "largest_move_of_a_host_atom_angstrom": {"within 5 Å": 0.2, "beyond": 0.06}, "hirshfeld_spins": {"Si147": 0.18, "Si141": 0.13, "Si136": 0.13, "Si116": 0.04}, "hyperfine_couplings_MHz": [{"atom": "Si147", "isotope": "Si-29", "isotropic": -316.7, "principal_values": [-382.9, -284.1, -283.1]}, {"atom": "Si141", "isotope": "Si-29", "isotropic": -133.6, "principal_values": [-174.8, -113.8, -112.2]}, {"atom": "Si136", "isotope": "Si-29", "isotropic": -131.2, "principal_values": [-171.1, -112.1, -110.3]}, {"atom": "H285", "isotope": "H-1", "isotropic": -51.9, "principal_values": [-70.1, -64.8, -20.7]}], "localised_orbitals": [{"eV": 1.74, "spin": "up", "filling": 1.0, "share_on_the_near_atoms": 0.78, "largest_shares": {"Si147": 0.12, "Si141": 0.09, "H285": 0.09, "Si136": 0.08}}, {"eV": 2.95, "spin": "down", "filling": 0.0, "share_on_the_near_atoms": 0.71, "largest_shares": {"Si147": 0.11, "Si141": 0.09, "Si136": 0.08, "H285": 0.07}}], "included_correction_for_periodic_images_eV": 0.0}, {"charge": "−1", "net_spin_moment_mu_B": 0, "atoms": [{"atom": "H284", "bonds_angstrom": {"Si147": 1.59, "Si141": 1.618}, "bond_angles_degrees": [165.9], "iao_charge": -0.17}, {"atom": "H285", "bonds_angstrom": {"Si136": 1.582, "Si141": 1.617}, "bond_angles_degrees": [171.0], "iao_charge": -0.18}, {"atom": "H286", "bonds_angstrom": {"Si116": 1.476}, "iao_charge": -0.12}, {"atom": "Si147", "bonds_angstrom": {"H284": 1.59, "C162": 1.896, "C125": 1.908, "C132": 1.975}, "bond_angles_degrees": [82.7, 96.7, 104.0, 107.5, 114.0, 144.0], "iao_charge": 0.71, "iao_charge_in_the_clean_stack": 1.06}, {"atom": "Si136", "bonds_angstrom": {"H285": 1.582, "C122": 1.916, "C121": 1.986, "C151": 2.0}, "bond_angles_degrees": [82.6, 95.3, 101.4, 110.0, 117.5, 142.3], "iao_charge": 0.71, "iao_charge_in_the_clean_stack": 1.05}, {"atom": "Si141", "bonds_angstrom": {"H285": 1.617, "H284": 1.618, "C156": 1.888, "C124": 1.894, "C128": 1.905}, "iao_charge": 0.87, "iao_charge_in_the_clean_stack": 1.06}, {"atom": "Si116", "bonds_angstrom": {"H286": 1.476, "C91": 1.868, "C96": 1.869, "C102": 1.877}, "bond_angles_degrees": [100.3, 103.0, 112.5, 112.7, 112.9, 114.6], "iao_charge": 0.86, "iao_charge_in_the_clean_stack": 1.05}], "distances_across_the_defect_angstrom": {"Si147–Si136": 2.9, "Si147–Si141": 3.18, "Si136–Si141": 3.19, "Si147–Si116": 3.3, "Si136–Si116": 3.33, "Si141–Si116": 3.38}, "new_bonds_angstrom": {"Si116–H286": 1.48, "Si136–H285": 1.58, "Si141–H284": 1.62, "Si141–H285": 1.62, "Si147–H284": 1.59}, "largest_move_of_a_host_atom_angstrom": {"within 5 Å": 0.19, "beyond": 0.08}, "localised_orbitals": [{"eV": 0.36, "spin": "both", "filling": 1.0, "share_on_the_near_atoms": 0.59, "largest_shares": {"C132": 0.08, "H284": 0.08, "C121": 0.07, "H285": 0.07}}, {"eV": 2.02, "spin": "both", "filling": 1.0, "share_on_the_near_atoms": 0.79, "largest_shares": {"Si147": 0.13, "Si136": 0.13, "H286": 0.08, "H285": 0.06}}], "included_correction_for_periodic_images_eV": 0.07}], "higher_forms_with_the_passivant": {"charge +3": {"r²SCAN": [{"eV_higher": 0.35, "net_spin_moment_mu_B": 0, "new_bonds_angstrom": {"Si116–H286": 1.72, "C122–H284": 1.12, "Si136–H285": 1.6, "Si137–H284": 1.74, "Si141–H285": 1.73, "Si147–H286": 1.7}, "broken_bonds_angstrom": {"C122–Si137": 2.32}}, {"eV_higher": 0.42, "net_spin_moment_mu_B": 0, "new_bonds_angstrom": {"Si116–H286": 1.48, "C122–H284": 1.11, "Si141–H285": 1.67, "Si147–H285": 1.75}}, {"eV_higher": 0.53, "net_spin_moment_mu_B": 0, "new_bonds_angstrom": {"Si116–H286": 1.72, "C128–H285": 1.12, "Si136–H284": 1.79, "Si141–H284": 1.62, "Si147–H286": 1.73}}]}, "charge +2": {"r²SCAN": [{"eV_higher": 0.08, "net_spin_moment_mu_B": 1, "new_bonds_angstrom": {"Si107–H284": 1.82, "Si116–H286": 1.49, "C122–H284": 1.11, "Si141–H285": 1.67, "Si147–H285": 1.66}}]}, "charge +1": {"HSE06": [{"eV_higher": 0.06, "net_spin_moment_mu_B": 0, "new_bonds_angstrom": {"Si116–H286": 1.46, "Si136–H284": 1.49, "Si141–H285": 1.69, "Si147–H285": 1.6}}], "r²SCAN": [{"eV_higher": 0.06, "net_spin_moment_mu_B": 0, "new_bonds_angstrom": {"Si116–H286": 1.45, "Si136–H284": 1.53, "Si141–H285": 1.54, "Si147–H284": 1.78, "Si147–H285": 1.78}}, {"eV_higher": 2.48, "net_spin_moment_mu_B": 2, "new_bonds_angstrom": {"Si116–H286": 1.53, "C122–H284": 1.11, "Si136–H285": 1.6, "Si141–H285": 1.68}}, {"eV_higher": 2.53, "net_spin_moment_mu_B": 2, "new_bonds_angstrom": {"Si107–H284": 1.83, "Si116–H286": 1.49, "C122–H284": 1.11, "Si141–H285": 1.62, "Si147–H285": 1.67}}]}, "charge 0": {"r²SCAN": [{"eV_higher": 0.05, "net_spin_moment_mu_B": 1, "new_bonds_angstrom": {"Si116–H286": 1.47, "Si136–H284": 1.64, "Si136–H285": 1.73, "Si141–H285": 1.54, "Si147–H284": 1.57}}]}, "charge −1": {"r²SCAN": [{"eV_higher": 0.03, "net_spin_moment_mu_B": 0, "new_bonds_angstrom": {"Si116–H286": 1.51, "Si136–H284": 1.57, "Si141–H285": 1.58, "Si147–H284": 1.6, "Si147–H285": 1.63}}, {"eV_higher": 0.12, "net_spin_moment_mu_B": 0, "new_bonds_angstrom": {"Si116–H286": 1.45, "Si136–H284": 1.59, "Si136–H285": 1.6, "Si141–H285": 1.6, "Si147–H284": 1.58}}]}}, "run_times": ["r²SCAN relaxation in our DFT code, 53 runs (282 to 284 atoms): 42 to 1,029 s each on 16 vCPUs (AMD EPYC, Intel Xeon, Intel Xeon 6975P-C).", "search of the defect's forms with the learned potential PET-MAD, 6 runs (282 to 285 atoms): 328 to 948 s each on 16 vCPUs (AMD EPYC, Intel Xeon).", "r²SCAN single point with a search for lower states in our DFT code, 4 runs (283 to 284 atoms): 96 to 129 s each on 16 vCPUs (AMD EPYC).", "r²SCAN rough single points on the proposed forms in our DFT code, 19 runs (282 to 285 atoms): 34 to 184 s each on 16 vCPUs (AMD EPYC, AMD EPYC 9755, Intel Xeon, Intel Xeon 6975P-C).", "r²SCAN relaxation in our DFT code, 67 runs (282 to 285 atoms): 10 to 33 s each on one H100.", "relaxations with a learned potential, and not DFT, 26 runs (282 to 285 atoms): 5 to 17 s each on one shared H100.", "r²SCAN single point with a search for lower states in our DFT code, 10 runs (282 to 285 atoms): 11 to 17 s each on one H100.", "HSE06 relaxation in our DFT code, 6 runs (283 to 284 atoms): 188 to 584 s each on 16 vCPUs (AMD EPYC).", "HSE06 single point with a search for lower states in our DFT code, 12 runs (282 to 285 atoms): 31 to 49 s each on one H100.", "HSE06 relaxation in our DFT code, 14 runs (282 to 285 atoms): 13 to 31 s each on one H100.", "HISS single point with a search for lower states in our DFT code, 10 runs (282 to 285 atoms): 46 to 64 s each on one H100.", "HISS single point with a search for lower states in our DFT code (283 atoms): 56 s on one H200.", "TASK single point with a search for lower states in our DFT code, 10 runs (282 to 285 atoms): 11 to 23 s each on one H100.", "TASK single point with a search for lower states in our DFT code (283 atoms): 86 s on 16 vCPUs (AMD EPYC).", "HSE06 relaxation in our DFT code (284 atoms): 21 s on one H200.", "HSE06 single point with a search for lower states in our DFT code, 2 runs (284 atoms): 29 to 39 s each on one H200."]}